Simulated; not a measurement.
{"fragment": "Si", "formula": "Si", "face": "MnP-type RhSi(011)", "about": "Part of a network of reactions for the thermal atomic layer deposition of RhSi on itself. The slab was cut from the crystal at rev-vdW-DF2's lattice (a = 5.570, b = 3.107, c = 6.393 Å), and is 7.0 Å thick, with its lowest 50% of atoms held and Si outermost. In rev-vdW-DF2 it had the lowest surface energy of 38 endings of 9 low-index faces that aren't polar, each in its smallest cell, at chemical potentials midway between those of the film's equilibria with its two neighbouring solids. In rev-vdW-DF2's tests of this slab with Cl, CO and an adatom, a finer k-mesh than the energies' moved an energy of adsorption by up to 0.02 eV (1.2%), and more held layers by 0.05 eV (3.8%), where the percentages are of those energies' mean size. The film is taken to be this form of the crystal, though it may grow in another, or be amorphous.", "method": "Plane-wave PAW DFT. rev-vdW-DF2 made the structures and vibrations, from starts that learned potentials proposed, and r²SCAN+rVV10, optB88-vdW and RPBE are single points on those structures. optB88-vdW is close kin to rev-vdW-DF2, so their agreement shows little, and RPBE has no dispersion, so it binds large fragments too weakly. A star marks what is adsorbed. Each fragment is alone in its cell on a clean face, where a film that grows is crowded and rough. Energies are electronic, with no zero-point energy unless they say so. The slab is Rh48Si48, with its lowest 48 atoms held, in a cell of 1.58 nm² by 22.5 Å, with a dipole correction. Its k-mesh is 2×2 shifted for structures and 2×2 shifted for energies, which are extrapolated from a Gaussian smearing of 0.2 eV. Each energy had a search for lower electronic states. rev-vdW-DF2's also tested for a magnet, and the other methods have spin only where it found one. Free molecules and solids were relaxed in rev-vdW-DF2 too, in cells and meshes of their own, and each method has one cutoff for them and the slab. Atoms count as bonded within 1.22 times the sum of their covalent radii plus 0.1 Å, and hollows of different stacking aren't told apart. Wavenumbers are with the slab held still, so by the reduced mass the stretch of a bond to one of its atoms is too low, by up to about half where that atom is much the lighter.", "search": "The learned potential PET-MAD relaxed 32 starts, which were made by docking it at random sites. Another learned potential relaxed 48 more starts. DFT relaxed 2 of the proposed structures.", "known_errors": ["Against 9 binding energies of H, O and small molecules on Ru, Rh and Ir, derived from measurements, the mean absolute error was 0.33 eV (29% of the mean size) in rev-vdW-DF2, 0.49 (43%) in r²SCAN+rVV10, 0.33 (29%) in optB88-vdW and 0.29 (25%) in RPBE. In rev-vdW-DF2, all of them were too strong. RPBE's error is mostly that of NH₃ and two alkanes, which it binds too weakly or not at all. In rev-vdW-DF2, 7 differences between them of over 0.2 eV (0.61 on average) were 25% off, and 100% had the right sign. So rev-vdW-DF2 missed our pass mark (0.2 eV and 25%, with differences under 50% off and 85% right in sign). Trends between faces are barely tested. No measured case had a halogen, a precursor or a large ligand, or was on Mo or a compound.", "No measured case had B, Si, P, a bare cluster or a C–C scission, and the error in an energy of formation grows with each atom.", "A random 75 early fragments were searched again, about three times as hard and from another seed. In rev-vdW-DF2 that found a state over 0.1 eV lower (3% of a mean formation energy) in 6 of them, by at most 0.8 eV. The larger ones among them had had about 50 to 65 starts on PET-MAD, where later ones have 112."], "formation_energy_eV": {"reaction": "SiH4(g) → Si* + 2 H2(g)", "rev-vdW-DF2": -0.57, "r²SCAN+rVV10": -0.46, "optB88-vdW": -0.47, "RPBE": -0.36, "range": "0.21 eV, 45% of their mean size (0.11 eV without RPBE)", "signs": "agree"}, "in_rev-vdW-DF2": {"bonded": "Si to 4 Rh and 2 Si", "bonds_to_the_slab_Å": {"Si1–Si(s)": [2.47, 2.48], "Si1–Rh(s)": [2.5, 2.54, 2.62, 3.03]}, "bader_charge_e": 0.33, "work_function_eV": {"clean": 4.84, "with_it": 4.81}, "d_band_centre_of_the_bonded_atoms_when_clean_eV": -2.06, "largest_move_of_a_slab_atom_Å": 0.24, "wavenumbers_cm-1": "152 223 279", "poses_and_their_eV_above_it_on_the_structures_mesh": [["Si to 4 Rh and 2 Si", 0.0], ["Si to 2 Rh and 2 Si", 0.43]], "structure_Å": "Si1 0.00 0.00 0.91; Si(s) -0.06 0.25 -1.54; Rh(s) 0.06 2.57 -0.69; Rh(s) 0.59 -1.93 -0.55; Rh(s) -2.02 -0.93 -0.48; Rh(s) 2.11 0.59 -0.38; Si(s) -1.89 1.42 0.16"}, "run_times": ["a search for a fragment's poses with the learned potential PET-MAD (97 atoms): 90 s on 16 vCPUs (Intel Xeon).", "relaxations with a learned potential, and not DFT (97 atoms): 4 s on one shared H100.", "rev-vdW-DF2 relaxation of a slab, 3 runs (96 to 97 atoms): 34 to 187 s each on 16 vCPUs (AMD EPYC, Intel Xeon).", "rev-vdW-DF2 single point on a slab, with a search for lower electronic states, 3 runs (96 to 97 atoms): 20 to 536 s each on 16 vCPUs (AMD EPYC, Intel Xeon).", "r²SCAN+rVV10 single point on a slab, with a search for lower electronic states, 2 runs (96 to 97 atoms): 98 to 99 s each on 16 vCPUs (AMD EPYC).", "optB88-vdW single point on a slab, with a search for lower electronic states, 2 runs (96 to 97 atoms): 34 s each on 16 vCPUs (AMD EPYC).", "RPBE single point on a slab, with a search for lower electronic states, 2 runs (96 to 97 atoms): 18 to 19 s each on 16 vCPUs (AMD EPYC).", "rev-vdW-DF2 force constants of an adsorbate by finite differences in the DFT code (97 atoms): 85 s on 16 vCPUs (AMD EPYC)."]}